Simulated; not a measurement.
{"formula": "MgZr2Rh2", "space_group": "Immm", "property": "plasma frequency and Fermi velocity", "method": {"name": "r²SCAN", "program": "The DFT code and BoltzTraP2 26.3.1", "known_error": "In our tests on 28 metals, its plasma frequencies missed the measured ones by 13% in the median and were mostly too high, most of all in the magnets Fe and FeSn, at 1.7 and 2.6 times the measured."}, "notes": ["BoltzTraP2 interpolated the bands from 911 irreducible k-points. The sums over the Fermi surface are at 300 K, without spin–orbit coupling. The plasma frequency is Drude's, unscreened. All electrons are taken to have one mean free path λ, which isn't calculated. Correlations that make electrons heavier are left out."], "values": {"plasma_frequency_eV": 4.2, "rms_fermi_velocity_1e5_m_per_s": 4.29, "resistivity_times_mean_free_path_1e-16_ohm_m2": 12.9, "lowest_plasma_frequency_eV": 3.66, "highest_plasma_frequency_eV": 4.57, "resistivity_times_mean_free_path_along_best_axis_1e-16_ohm_m2": 11.2, "resistivity_times_mean_free_path_along_worst_axis_1e-16_ohm_m2": 16.0}, "structure": {"cell": {"a": 4.367, "b": 5.658, "c": 7.433}, "sites": [["Mg", "2a", 0, 0, 0], ["Zr", "4j", 0.5, 0, 0.2989], ["Rh", "4h", 0, 0.2337, 0.5]], "relaxed_in": "r²SCAN", "starting_structure": "a calculated one from the Alexandria database"}, "ground_state": {"method": "r²SCAN", "program": "dft", "energy_above_hull_meV_per_atom": 52, "magnetic_order": "none"}, "notes_on_the_results": {"notes": ["The plasma frequency is 4.57 eV along a, 4.33 along c and 3.66 along b, with a root mean square of 4.20. On their own k-mesh, these sums have 0.68 states per eV and atom at the Fermi level.", "The resistivity times λ is 11.2 × 10⁻¹⁶ Ω m² along a, 12.3 along c and 16.0 along b, with a harmonic mean of 12.9."]}, "run_times": {"this_property": ["r²SCAN single point with band energies, 4 runs (5 atoms, 576 k-points): from 17 s (bands at 136 k-points) to 28 s (bands at 320 k-points) on 4 vCPUs (Intel Xeon), summing to 96 s.", "r²SCAN single point with band energies (5 atoms, 576 k-points, bands at 911 k-points): 7 s on 16 vCPUs (AMD EPYC).", "BoltzTraP2, band interpolation and Boltzmann transport, 3 runs (5 atoms, 4 bands): from 4 s (136 irreducible k-points) to 7 s (911 irreducible k-points) on 4 vCPUs (AMD EPYC), summing to 16 s.", "Together these used 9.3 vCPU-minutes."]}}